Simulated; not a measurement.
{"formula": "CoNi3P2", "space_group": "Ibam", "property": "plasma frequency and Fermi velocity", "method": {"name": "r²SCAN", "program": "The DFT code and BoltzTraP2 26.3.1", "known_error": "In our tests on 28 metals, its plasma frequencies missed the measured ones by 13% in the median and were mostly too high, most of all in the magnets Fe and FeSn, at 1.7 and 2.6 times the measured."}, "notes": ["BoltzTraP2 interpolated the bands from 258 irreducible k-points. The sums over the Fermi surface are at 300 K, without spin–orbit coupling. The plasma frequency is Drude's, unscreened. All electrons are taken to have one mean free path λ, which isn't calculated. Correlations that make electrons heavier are left out.", "The remaining notes are on the crystal's structure and ground state.", "r²SCAN puts the magnetic metals Cr, Fe and Co too low in energy beside many of their compounds, so one that has been made can seem unstable, most of all where that element is among its competing phases."], "structure": {"cell": {"a": 4.879, "b": 11.067, "c": 4.914}, "sites": [["Co", "4a", 0, 0, 0.25], ["Ni", "4b", 0.5, 0, 0.25], ["Ni", "8j", 0.2489, 0.319, 0], ["P", "8j", 0.2394, 0.1262, 0]], "relaxed_in": "r²SCAN", "starting_structure": "a calculated one from the Alexandria database"}, "values": {"plasma_frequency_eV": 3.68, "rms_fermi_velocity_1e5_m_per_s": 3.43, "resistivity_times_mean_free_path_1e-16_ohm_m2": 13.9, "lowest_plasma_frequency_eV": 2.29, "highest_plasma_frequency_eV": 4.22, "resistivity_times_mean_free_path_along_best_axis_1e-16_ohm_m2": 11.0, "resistivity_times_mean_free_path_along_worst_axis_1e-16_ohm_m2": 27.0}, "ground_state": {"method": "r²SCAN", "program": "dft", "energy_above_hull_meV_per_atom": 58, "magnetic_order": "none"}, "notes_on_the_results": {"notes": ["The plasma frequency is 4.22 eV along c, 4.19 along a and 2.29 along b, with a root mean square of 3.68. On their own k-mesh, these sums have 0.49 states per eV and atom at the Fermi level.", "The resistivity times λ is 11.0 × 10⁻¹⁶ Ω m² along a, 11.5 along c and 27.0 along b, with a harmonic mean of 13.9."]}, "run_times": {"this_property": ["r²SCAN single point with band energies, 3 runs (12 atoms, 320 k-points): from 10 s (bands at 110 k-points) to 23 s (bands at 258 k-points) on 16 vCPUs (AMD EPYC), summing to 46 s.", "BoltzTraP2, band interpolation and Boltzmann transport, 2 runs (12 atoms, 9 bands): 4 s (110 irreducible k-points) and 5 s (258 irreducible k-points) on 4 vCPUs (AMD EPYC).", "Together these used 13 vCPU-minutes."]}}